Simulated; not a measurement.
{"formula": "SrPd2Al5", "space_group": "Immm", "property": "electric field gradients and quadrupole couplings", "method": {"name": "r²SCAN", "program": "our DFT code", "known_error": "In our tests on 74 crystals, 83 quadrupole couplings of various elements lay typically 10% from the measured ones, and within 25% four times in five, though small ones can be far off."}, "notes": ["The gradients are for atoms at rest. Vzz is the tensor's principal value of largest size. A coupling is the size of eQVzz/h, for the isotope's tabulated quadrupole moment Q (Stone, IAEA, INDC(NDS)-0833, 2021). A site's number counts its element's sites in the structure's order.", "The gradient at Pd is what is left of large parts that cancel. In our repeats of gradients over 0.3 × 10²¹ V/m² that passed our other checks, our DFT code's and VASP's sizes differed by over a quarter at 3 of 36 sites of Pd and 12 of 55 of Pt."], "caution": "Some of these results are doubtful; see the notes after them.", "values": {"sites": {"Sr": {"Vzz_1e21_V_per_m2": 6.45, "asymmetry": 0.13, "isotope": "87Sr", "quadrupole_coupling_size_MHz": 47.5, "highest_NQR_line_MHz": 7.91}, "Pd": {"Vzz_1e21_V_per_m2": -0.79, "asymmetry": 0.51, "isotope": "105Pd", "quadrupole_coupling_size_MHz": 12.6, "highest_NQR_line_MHz": 3.61}, "Al1": {"Vzz_1e21_V_per_m2": -4.36, "asymmetry": 0.22, "Vzz_axis": "along c (towards a neighbouring Pd)", "isotope": "27Al", "quadrupole_coupling_size_MHz": 15.4, "highest_NQR_line_MHz": 4.59}, "Al2": {"Vzz_1e21_V_per_m2": -1.73, "asymmetry": 0.79, "Vzz_axis": "along b (towards a neighbouring Al)", "isotope": "27Al", "quadrupole_coupling_size_MHz": 6.11, "highest_NQR_line_MHz": 1.67}}}, "structure": {"cell": {"a": 4.11, "b": 7.346, "c": 10.009}, "sites": [["Sr", "2a", 0, 0, 0], ["Pd", "4j", 0.5, 0, 0.2612], ["Al", "2d", 0.5, 0, 0.5], ["Al", "8l", 0, 0.1876, 0.346]], "relaxed_in": "r²SCAN", "starting_structure": "a calculated one from the Open Quantum Materials Database"}, "ground_state": {"method": "r²SCAN", "program": "our DFT code", "energy_above_hull_meV_per_atom": 0, "magnetic_order": "none"}, "notes_on_the_results": {"notes": ["By Löwdin's projections, Al1's p orbital along the axis of Vzz holds 0.84 electrons, and the two across it 0.64 each on average; Al2's p orbital along the axis of Vzz holds 0.78 electrons, and the two across it 0.70 each on average. These counts move charge from anions to cations, so they compare only between sites with like neighbours, and to about 0.03 electron. In our tests an imbalance of under 0.2 electron followed the gradient poorly.", "At Sr and Pd, a coarser mesh of k-points may change the gradient by up to a quarter, or by 0.04 × 10²¹ V/m² where it is small."]}, "run_times": {"this_property": ["Our DFT code, r²SCAN single point with electric field gradients, 2 runs (8 atoms): 9 s (1,536 k-points) and 14 s (2,560 k-points) on 16 vCPUs (AMD EPYC).", "Our DFT code, r²SCAN single point (8 atoms, 576 k-points): 21 s on 4 vCPUs (AMD EPYC).", "Together these used 7.5 vCPU-minutes."]}}